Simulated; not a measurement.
{"formula": "LaBN2", "space_group": "R-3c", "property": "refractive index and optical absorption", "method": {"name": "r²SCAN by independent particles, moved to HSE06's gap, without excitons, local fields, phonons or spin–orbit coupling", "program": "dft", "known_error": "In our tests on 54 crystals with direct gaps over 1.2 eV, it missed the refractive index measured below the gap by 3% on average, while Abbe numbers were about a quarter too high, and absorption near the edge was often only half the measured."}, "notes": ["Local fields, which are strong in a molecule or a molecular ion, would lower the index most along its bonds, and can halve the birefringence. r²SCAN misplaces the f levels of La, so the transitions from or to them are unreliable.", "The onsets share the error of HSE06's gap. In our tests on 150 semiconductors to which it gave 1 to 4 eV, HSE06 missed the measured gap by 0.3 eV on average, and was up to about 1 eV too narrow in ionic ones.", "The remaining notes are on the crystal's structure and ground state.", "The gap in r²SCAN is typically 20 to 30% too narrow, by our tests."], "caution": "The crystal's structure or ground state is in some doubt; see the notes after the results.", "values": {"refractive_index_at_long_wavelengths": 2.39, "electronic_permittivity": 5.7, "refractive_index_at_589_nm": 2.49, "refractive_index_at_589_nm_by_polarisation": {"across c": 2.54, "along c": 2.4}, "birefringence_at_long_wavelengths": 0.12, "birefringence_at_589_nm": 0.138, "abbe_number": 17, "onset_of_direct_absorption_at_1_per_μm_eV": 3.34, "onset_above_band_gap_eV": 0.25, "onset_of_direct_absorption_at_10_per_μm_eV": 4.1, "direct_absorption_at_589_nm_per_μm": 0, "efficiency_of_an_ideal_solar_cell_0.5_μm_thick_by_direct_absorption_percent": 1.9}, "structure": {"cell": {"a": 12.264, "c": 7.205}, "sites": [["La", "18e", 0.4541, 0, 0.25], ["B", "18e", 0.1186, 0, 0.25], ["N", "18e", 0.2393, 0, 0.25], ["N", "18e", 0.8791, 0, 0.25]], "relaxed_in": "r²SCAN", "starting_structure": "a guess, made by putting other elements into another crystal's structure, and relaxing or resizing it with learned potentials"}, "ground_state": {"method": "r²SCAN", "program": "dft", "energy_above_hull_meV_per_atom": 16, "magnetic_order": "none"}, "notes_on_the_results": {"notes": ["Every transition is moved up by 0.65 eV, which makes the least direct gap 3.09 eV, as in HSE06. That is also its band gap.", "The transition across r²SCAN's least direct gap, at Γ, is forbidden or nearly so: its Kane energy 2|p|²/m is under 0.01 eV. The first transition at that point whose mean Kane energy is 1 eV or more lies 1.18 eV higher.", "The polarisations' onsets lie close together: their spread, from where one reaches 1 per μm to where all do, is 0.04 eV.", "Up to 10 eV, the mean ε₂, smoothed by 0.1 eV, has peaks of 8.3 at 4.9 eV and 6.6 at 8.5 eV.", "Sunlight (AM1.5G) offers 1.4 mA/cm² above the band gap of 3.09 eV, of which a film 500 nm thick on a mirror, with no reflection at its front, absorbs 0.8. With only the radiative loss of a perfect absorber with that gap, a film's efficiency would be 1.9%.", "The remaining notes are on the crystal's structure and ground state.", "The crystal lies 16 meV per atom above another structure of this formula, a measured one (COD 1510926) in space group P-1."]}, "run_times": {"this_property": ["HSE06 single point with band energies (24 atoms, 32 k-points, bands at 1 k-point): 21 s on 16 vCPUs (AMD EPYC).", "r²SCAN single point with independent-particle optics (24 atoms, 4×4×4 k-mesh, 213 bands, k·p interpolation between the k-points): 81 s on 4 vCPUs (AMD EPYC).", "r²SCAN single point with independent-particle optics (24 atoms, 4×4×4 k-mesh, 1 k-point for the optics, 106 empty bands): 14 s on 4 vCPUs (AMD EPYC).", "Together these used 12 vCPU-minutes."]}}